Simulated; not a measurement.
{"formula": "Li2Mn3I8", "space_group": "R-3m", "property": "electric field gradients and quadrupole couplings", "method": {"name": "r²SCAN+U+rVV10 (U = 1.7 eV on Mn)", "program": "dft", "known_error": "In our tests on 74 crystals, none a known magnet or with a U, 83 quadrupole couplings lay typically 10% from the measured ones, but small ones can be far off, and in four salts with nearly degenerate d orbitals Fe's Mössbauer splittings were mostly 1.6 to 3 times too large."}, "notes": ["The gradients are for atoms at rest. Vzz is the tensor's principal value of largest size. A coupling is the size of eQVzz/h, for the isotope's tabulated quadrupole moment Q (Stone, IAEA, INDC(NDS)-0833, 2021). A site's number counts its element's sites in the structure's order.", "Spin–orbit coupling is left out, which can move the gradients at and beside I. In our tests it moved some heavy elements' by next to nothing, and Bi's in Bi₂Se₃ by over half.", "The gradients are those of the magnetic state, whose order, uneven filling of the orbitals or slight distortion can give a site a gradient or an asymmetry that the structure's symmetry forbids. Where it makes a site's atoms differ, the largest is given. An NQR line leaves out the hyperfine field of that order, which would split it.", "The remaining notes are on the crystal's structure and ground state.", "In our tests on five chlorides and bromides, the gap in r²SCAN with a U was up to 1.5 eV too narrow.", "With spin–orbit coupling a gap in r²SCAN+U+rVV10 is usually too narrow, so it needn't be nearer the real one than the gap without.", "r²SCAN+U+rVV10 can choose the wrong magnetic order, or give one to a crystal that really has none."], "caution": "The crystal's structure or ground state is in some doubt; see the notes after the results.", "values": {"sites": {"Li": {"Vzz_1e21_V_per_m2": 0.0}, "Mn": {"Vzz_1e21_V_per_m2": -0.063, "asymmetry": 0.11, "isotope": "55Mn", "quadrupole_coupling_size_MHz": 0.504, "highest_NQR_line_MHz": 0.151}, "I1": {"Vzz_1e21_V_per_m2": -3.96, "asymmetry": 0.0, "Vzz_axis": "along c", "isotope": "127I", "quadrupole_coupling_size_MHz": 65.8, "highest_NQR_line_MHz": 19.7}, "I2": {"Vzz_1e21_V_per_m2": -15.4, "asymmetry": 0.11, "Vzz_axis": "towards a neighbouring Li", "isotope": "127I", "quadrupole_coupling_size_MHz": 256, "highest_NQR_line_MHz": 76.5}}}, "structure": {"cell": {"a": 8.297, "c": 22.064}, "sites": [["Li", "6c", 0, 0, 0.3191], ["Mn", "9d", 0.5, 0, 0.5], ["I", "6c", 0, 0, 0.092], ["I", "18h", 0.1645, 0.8355, 0.2431]], "relaxed_in": "r²SCAN+U+rVV10 (U = 1.7 eV on Mn)", "starting_structure": "a calculated one, made by putting other elements into a structure from the Materials Project or the Crystallography Open Database and relaxing it with the learned potential PET-OMat"}, "ground_state": {"method": "r²SCAN+U+rVV10", "program": "dft", "energy_above_hull_meV_per_atom": 52, "magnetic_order": "antiferromagnetic"}, "notes_on_the_results": {"notes": ["By Löwdin's projections, I1's p orbital along the axis of Vzz holds 1.86 electrons, and the two across it 1.83 each on average; I2's p orbital along the axis of Vzz holds 1.91 electrons, and the two across it 1.84 each on average. These counts move charge from anions to cations, so they compare only between sites with like neighbours, and to about 0.03 electron. In our tests an imbalance of under 0.2 electron followed the gradient poorly.", "At Li, Vzz is under 0.005 in size, and is counted as zero.", "The remaining notes are on the crystal's structure and ground state.", "The ground state's band edges weren't searched for again with spin–orbit coupling, so its gap with that may be too wide."]}, "run_times": {"this_property": ["r²SCAN+U+rVV10 single point with electric field gradients (26 atoms, 49 k-points, spin-polarised): 73 s on 16 vCPUs (Intel Xeon).", "r²SCAN+U+rVV10 single point (26 atoms, 49 k-points, spin-polarised): 92 s on 16 vCPUs (Intel Xeon).", "Together these used 44 vCPU-minutes."]}}